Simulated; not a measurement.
{"formula": "K5SnBi3", "space_group": "P2_1/c", "property": "Bader charges", "method": {"name": "r²SCAN+rVV10, with Bader's analysis of the density", "program": "our DFT code", "known_error": "In our tests on over 100 crystals, our DFT code's and VASP's mean charges of an element differed by 0.01 e in the median, and by about 0.3 e at most, in perchlorates, where our DFT code's match a calculation with all the electrons."}, "notes": ["Sites are numbered by element in the order of the structure's list, and are given only where an element's atoms differ by 0.05 e or more.", "A Bader charge is not an oxidation state: in a salt it's usually smaller, and in an alloy it also counts how the atoms share the space.", "Our own script averages the atoms' charges, and gives any maximum of the density on a bond between two like atoms of a non-metal or metalloid to those atoms.", "The values leave out spin–orbit coupling.", "The remaining notes are on the crystal's structure and ground state.", "Without spin–orbit coupling, the gap in r²SCAN+rVV10 of a compound of Pb, Bi or Po can be far wider than the real one, as it is in PbTe and Bi₂Te₃.", "With spin–orbit coupling a gap in r²SCAN+rVV10 is usually too narrow, so it needn't be nearer the real one than the gap without."], "values": {"mean_charges_e": {"K": 0.73, "Sn": 0.14, "Bi": -1.27}, "charges_of_unlike_sites_e": {"Bi1": -1.39, "Bi2": -1.37, "Bi3": -1.04}, "mean_basin_volumes_Å3": {"K": 25.9, "Sn": 32.3, "Bi": 65.2}}, "structure": {"cell": {"a": 10.039, "b": 8.74, "c": 19.103, "beta": 121.48}, "sites": [["K", "4e", 0.0017, 0.1823, 0.4223], ["K", "4e", 0.0594, 0.5015, 0.7565], ["K", "4e", 0.2966, 0.4995, 0.5886], ["K", "4e", 0.3158, 0.1645, 0.7396], ["K", "4e", 0.4103, 0.5163, 0.077], ["Sn", "4e", 0.3377, 0.6465, 0.4114], ["Bi", "4e", 0.0731, 0.7358, 0.9192], ["Bi", "4e", 0.3487, 0.7393, 0.2679], ["Bi", "4e", 0.3525, 0.1942, 0.9333]], "relaxed_in": "r²SCAN+rVV10", "starting_structure": "a measured one from the Crystallography Open Database"}, "ground_state": {"method": "r²SCAN+rVV10", "program": "our DFT code", "energy_above_hull_meV_per_atom": 7, "magnetic_order": "none"}, "run_times": {"this_property": ["Our DFT code, r²SCAN+rVV10 single point with Bader charges (36 atoms, 36 k-points): 54 s on 16 vCPUs (AMD EPYC)."]}}